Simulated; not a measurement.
{"material": "GaN with Li on 4.17% of the cation sites and Hf on 8.33% of the cation sites, stress-free", "series": ["GaN with 2 Li on cation sites and 4 X on cation sites, in a cell of 48 formula units, stress-free: the element X changes", "GaN with n Li on cation sites and 2n Hf on cation sites, in a cell of 48 formula units, stress-free: the number n changes"], "method": "Plane-wave PAW DFT in our DFT code, with static nuclei, in a neutral periodic cell of 48 formula units, Ga42Hf4Li2N48. Structures were searched with the learned potential PET-MAD, which also proposed the steps, and relaxed on r²SCAN+rVV10's forces at the k-point (¼, ¼, ¼). Values in r²SCAN, PBEsol and LDA are each relaxed again in that functional, on its own lattice, and HSE06's are single points on the r²SCAN+rVV10 structures. Energies, gaps and charges are taken on four k-points that include Γ, after a search for lower electronic states, which also tries spin in the main method, and in the others if the gap is narrow. A gap is between the last filled and the first empty level there, a defect's included. The smooth cutoff is centred at 570 eV, or 510 eV in HSE06. The cell's size and c/a are free, and it keeps its hexagonal shape. The cations are in one fixed quasi-random arrangement. Coordinations are Hoppe's effective ones, with their weighted bond lengths. The dopants' and vacancies' sites aren't searched again in the reversed state, so it can differ in energy. Uniform reversal is a climbing elastic band on which the columns of atoms along c are held in step. The atoms are otherwise free. A barrier is its top over the starting state. That top wasn't tested for a second unstable direction, so a lower way may lie beside it. The polarisation is half the charge that a reversal moves along c, by Berry phases. Those phases, and the images' and the reversed state's energies, are at (¼, ¼, ¼). The steepest slope is the field along c at which the band's own path would run downhill throughout. Nothing is relaxed in a field, so it only estimates the intrinsic coercive field. Real films switch by nuclei and moving walls, at lower fields. The free path holds no atoms, and its barrier depends on the cell's size. It was searched with PET-MAD, on which its way between the saddles rests. The other methods have only the saddle that is highest in the main one.", "known_errors": ["The checks against measurements give mean differences, for r²SCAN+rVV10 unless another method is named. Our marks were set beforehand. A value's is in brackets, and changes between compositions or stresses have to be within 50% of their size, with 80% going the right way.", "The polarisation, against the remanent one of AlScN, AlBN, AlYN, AlGdN, GaScN and ZnMgO films: 7% off on 15 values (mark 10%); the changes are 37% off; 6 of 6 go the right way. This met our marks.", "The steepest slope of a uniform reversal's energy against its polarisation, in stress-free cells, against alloy films' coercive fields: 4.0 times as large on 9 values (mark 50%). This missed our marks. In clamped AlScN it's 6 times. Films switch by nuclei and moving walls.", "That slope's relative changes, against those of coercive fields: the changes are 39% off; 12 of 14 go the right way. This met our marks.", "Barriers have no measured values. Other dopants weren't checked, nor the effects of vacancies.", "VASP's r²SCAN+rVV10 differs by 1% on 6 barriers (of 228 meV per formula unit on average).", "In undoped crystals, on 24 barriers (of 409 meV per formula unit on average), the differences from the RPA are 3% for r²SCAN+rVV10, 4% for r²SCAN, 8% for PBEsol, 4% for LDA and 2% for HSE06.", "The free path is searched twice, the second time harder, and the lower sound one is kept. ", "Our DFT code warns that the Berry phases' mesh is coarse, but 2×2×4 k-points changed 7 polarisations by 0.2% at most.", "Another quasi-random arrangement of the dopants changed 12 uniform barriers by 4% on average, and 19 meV per formula unit at most."], "starting_state": {"r²SCAN+rVV10": {"a_A": 3.212, "c_A": 5.195, "c_over_a": 1.617, "mean_u": 0.3783, "least_and_most_buckling_of_a_column_A": [0.57, 0.69], "volume_per_cation_site_A3": 23.2, "by_element": {"Ga": {"coordination": 4.0, "bond_A": 1.948, "bader_charge_e": 1.66}, "Hf": {"coordination": 4.0, "bond_A": 2.036, "bader_charge_e": 2.34}, "Li": {"coordination": 3.9, "bond_A": 2.034, "bader_charge_e": 0.88}, "N": {"coordination": 4.0, "bond_A": 1.958, "bader_charge_e": -1.68}}}, "gap_eV": {"r²SCAN+rVV10": 1.91, "HSE06": 2.78}}, "uniform_reversal": {"by the layered hexagonal structure": {"motion": "Each buckled layer flattens, and buckles the other way.", "barrier_meV_per_formula_unit": {"r²SCAN+rVV10": 367.4, "r²SCAN": 374.5, "PBEsol": 346.9, "LDA": 359.1, "HSE06": 368.8}, "polarisation_uC_per_cm2": {"r²SCAN+rVV10": 129.6, "r²SCAN": 129.0, "PBEsol": 129.3, "LDA": 132.0}, "steepest_slope_as_a_field_there_and_back_MV_per_cm": {"r²SCAN+rVV10": [32.3, 30.7], "r²SCAN": [32.0, 30.7], "PBEsol": [30.6, 29.2], "LDA": [31.8, 30.3]}, "reversed_state's_energy_meV_per_formula_unit": {"r²SCAN+rVV10": -0.2, "r²SCAN": -0.2, "PBEsol": -0.3, "LDA": -0.5}, "r²SCAN+rVV10": {"anions'_mean_travel_against_the_cations_A": 1.264, "effective_charge_of_an_anion_over_that_travel_e": -2.97, "images": {"charge_switched_uC_per_cm2": [0.0, 6.8, 17.7, 35.3, 61.1, 93.3, 128.5, 164.8, 197.9, 224.1, 241.5, 252.4, 259.2], "energy_meV_per_formula_unit": [0.0, 18.0, 68.4, 146.1, 243.8, 332.4, 367.8, 330.2, 238.0, 138.8, 63.4, 16.3, -0.2], "largest_force_left_eV_per_A": 0.08}}, "top": {"r²SCAN+rVV10": {"a_A": 3.344, "c_A": 4.669, "c_over_a": 1.396, "mean_u": 0.4991, "least_and_most_buckling_of_a_column_A": [0.0, 0.01], "volume_per_cation_site_A3": 22.61, "by_element": {"Ga": {"coordination": 3.6, "bond_A": 1.951, "bader_charge_e": 1.7}, "Hf": {"coordination": 4.5, "bond_A": 2.082, "bader_charge_e": 2.37}, "Li": {"coordination": 3.5, "bond_A": 2.026, "bader_charge_e": 0.88}, "N": {"coordination": 3.7, "bond_A": 1.965, "bader_charge_e": -1.72}}}, "gap_eV": {"r²SCAN+rVV10": 1.66, "HSE06": 2.46}}}}, "lowest_free_path_found": {"search": "PET-MAD relaxed 10 paths, towards 1 reversed state. The one that was kept, by its r²SCAN+rVV10 top, began as the route by the layered hexagonal structure, taken by single columns. It has 21 high summits in PET-MAD, of which r²SCAN+rVV10 refined 1.", "barrier_meV_per_formula_unit": {"r²SCAN+rVV10": 96.2, "r²SCAN": 90.2, "PBEsol": 89.6, "LDA": 96.2, "HSE06": 86.4}, "r²SCAN+rVV10": {"barrier_eV_per_cell": 4.62, "barrier_over_the_lowest_uniform_one": 0.26, "columns_at_the_top": {"under a fifth of the way": 14, "on their way": 1, "over four fifths of the way": 9}}, "top": {"r²SCAN+rVV10": {"a_A": 3.224, "c_A": 5.278, "c_over_a": 1.637, "mean_u": 0.4756, "least_and_most_buckling_of_a_column_A": [-0.74, 0.69], "volume_per_cation_site_A3": 23.75, "by_element": {"Ga": {"coordination": 3.9, "bond_A": 1.943, "bader_charge_e": 1.66}, "Hf": {"coordination": 4.0, "bond_A": 2.032, "bader_charge_e": 2.34}, "Li": {"coordination": 3.8, "bond_A": 2.034, "bader_charge_e": 0.88}, "N": {"coordination": 3.9, "bond_A": 1.954, "bader_charge_e": -1.69}}}, "gap_eV": {"r²SCAN+rVV10": 1.87, "HSE06": 2.74}}}, "changes": {"from": "GaN, stress-free", "the barrier to uniform reversal by the layered hexagonal structure, in meV per formula unit": {"r²SCAN+rVV10": -122.8, "r²SCAN": -120.9, "PBEsol": -121.2, "LDA": -127.9, "HSE06": -120.9, "methods_agree_on_the_sign": "yes"}, "the barrier on the lowest free path found, in meV per formula unit": {"r²SCAN+rVV10": -30.0, "r²SCAN": -29.8, "PBEsol": -28.9, "LDA": -30.4, "HSE06": -30.0, "methods_agree_on_the_sign": "yes"}, "the polarisation that reverses by the layered hexagonal structure, in μC/cm²": {"r²SCAN+rVV10": -4.6, "r²SCAN": -4.5, "PBEsol": -4.4, "LDA": -4.6, "methods_agree_on_the_sign": "yes"}}, "r²SCAN+rVV10_structure_at_the_top_by_the_layered_hexagonal_structure": {"cell_A": [[10.033, 0.0, 0.0], [0.0, 11.585, 0.0], [0.0, 0.0, 9.339]], "fractional_positions": {"Ga": "0.9985 0.9988 0.9700; 0.1643 0.2499 0.9684; 0.0021 0.1620 0.2185; 0.1681 0.4181 0.2123; 0.9952 0.9976 0.4695; 0.1606 0.2515 0.4706; 0.9991 0.1653 0.7209; 0.1623 0.4149 0.7249; 0.0011 0.5044 0.9634; 0.1700 0.7471 0.9471; 0.0094 0.6736 0.2180; 0.1658 0.9131 0.2116; 0.9950 0.5036 0.4767; 0.1649 0.7494 0.4933; 0.9944 0.6721 0.7220; 0.1615 0.9175 0.7275; 0.3337 0.9986 0.9691; 0.5010 0.2467 0.9773; 0.3295 0.1677 0.2134; 0.4947 0.4151 0.2152; 0.5038 0.2498 0.4627; 0.3315 0.1649 0.7266; 0.3304 0.5046 0.9621; 0.5015 0.7463 0.9672; 0.3343 0.6743 0.2135; 0.5000 0.9122 0.2117; 0.5049 0.7484 0.4718; 0.5046 0.9124 0.7275; 0.6681 0.9979 0.9716; 0.8330 0.2480 0.9632; 0.6664 0.1604 0.2191; 0.6708 0.9969 0.4680; 0.8327 0.2478 0.4764; 0.6685 0.1606 0.7207; 0.8346 0.4187 0.7219; 0.6663 0.5073 0.9874; 0.8312 0.7475 0.9918; 0.8357 0.9157 0.2176; 0.6689 0.5061 0.4529; 0.8312 0.7474 0.4476; 0.6718 0.6736 0.7208; 0.8342 0.9130 0.7218", "Hf": "0.3331 0.9999 0.4702; 0.5065 0.4149 0.7267; 0.3286 0.5051 0.4744; 0.8361 0.4141 0.2175", "Li": "0.3356 0.6728 0.7288; 0.6629 0.6714 0.2190", "N": "0.0037 0.9997 0.2158; 0.1644 0.2514 0.2165; 0.9985 0.1645 0.4712; 0.1530 0.4148 0.4692; 0.9965 0.0018 0.7228; 0.1654 0.2484 0.7215; 0.9989 0.1668 0.9673; 0.1674 0.4170 0.9676; 0.0091 0.5067 0.2154; 0.1694 0.7534 0.2184; 0.9995 0.6657 0.4721; 0.1576 0.9145 0.4722; 0.9988 0.5002 0.7236; 0.1596 0.7542 0.7214; 0.0005 0.6679 0.9670; 0.1682 0.9176 0.9658; 0.3317 0.0022 0.2264; 0.4987 0.2482 0.2172; 0.3322 0.1777 0.4690; 0.5089 0.4151 0.4780; 0.3327 0.9996 0.7122; 0.5016 0.2391 0.7221; 0.3322 0.1659 0.9699; 0.4980 0.4163 0.9637; 0.3332 0.4983 0.2284; 0.4970 0.7533 0.2163; 0.3322 0.6765 0.4593; 0.5081 0.9151 0.4707; 0.3273 0.4943 0.7078; 0.5056 0.7523 0.7220; 0.3328 0.6647 0.9812; 0.4987 0.9187 0.9675; 0.6652 0.9973 0.2168; 0.8342 0.2390 0.2204; 0.6669 0.1647 0.4678; 0.8325 0.4155 0.4605; 0.6705 0.9986 0.7219; 0.8322 0.2517 0.7182; 0.6674 0.1662 0.9711; 0.8340 0.4156 0.9780; 0.6574 0.4936 0.2170; 0.8424 0.7512 0.2203; 0.6690 0.6654 0.4830; 0.8333 0.9155 0.4627; 0.6777 0.5037 0.7222; 0.8355 0.7537 0.7181; 0.6692 0.6667 0.9559; 0.8335 0.9157 0.9760"}}, "run_times": ["one route's r²SCAN+rVV10 relaxations and elastic bands in our DFT code, with starts and steps from PET-MAD (96 atoms): 728 s on 8 vCPUs (AMD EPYC 9755).", "a search for paths with PET-MAD, and its r²SCAN+rVV10 saddles in our DFT code, 2 runs (96 atoms): 2,719 to 4,750 s each on 16 vCPUs (AMD EPYC 9755, Intel Xeon 6975P-C).", "r²SCAN+rVV10 single points in our DFT code, with a search for lower electronic states and Bader charges (96 atoms): 1,007 s on 8 vCPUs (AMD EPYC 9755).", "the phases, bands and saddle relaxed again in r²SCAN, in our DFT code, with steps from PET-MAD (96 atoms): 759 s on 8 vCPUs (AMD EPYC 9755).", "r²SCAN single points in our DFT code, with a search for lower electronic states (96 atoms): 533 s on 8 vCPUs (AMD EPYC 9755).", "the phases, bands and saddle relaxed again in PBEsol, in our DFT code, with steps from PET-MAD (96 atoms): 543 s on 8 vCPUs (AMD EPYC 9755).", "PBEsol single points in our DFT code, with a search for lower electronic states (96 atoms): 93 s on 8 vCPUs (AMD EPYC 9755).", "the phases, bands and saddle relaxed again in LDA, in our DFT code, with steps from PET-MAD (96 atoms): 390 s on 8 vCPUs (AMD EPYC 9755).", "LDA single points in our DFT code, with a search for lower electronic states (96 atoms): 141 s on 8 vCPUs (AMD EPYC 9755).", "HSE06 single points in our DFT code, with a search for lower electronic states (96 atoms): 48 s on one H100.", "r²SCAN+rVV10 single points in our DFT code, with a search for lower electronic states and Berry phases (96 atoms): 583 s on 8 vCPUs (AMD EPYC 9755).", "r²SCAN single points in our DFT code, with a search for lower electronic states and Berry phases (96 atoms): 611 s on 8 vCPUs (AMD EPYC 9755).", "PBEsol single points in our DFT code, with a search for lower electronic states and Berry phases (96 atoms): 164 s on 8 vCPUs (AMD EPYC 9755).", "LDA single points in our DFT code, with a search for lower electronic states and Berry phases (96 atoms): 168 s on 8 vCPUs (AMD EPYC 9755)."]}